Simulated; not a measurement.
{"material": "ScNi₂ on BeTe(001)", "family": "metallic compounds on III–V and II–VI semiconductors", "design": {"semiconductor": "BeTe", "face": "(001)", "contact": "ScNi2"}, "name": "ScNi₂ on BeTe(001)", "semiconductor": "BeTe", "semiconductor_face": "(001)", "contact": "ScNi2", "contact_structure": "relaxed from COD 1522484", "contact_space_group": "Fd-3m", "spin": "none, so any magnetic order is left out", "terminating_element": null, "segregated_element": null, "method": "Periodic cells of alternating semiconductor and contact, each with two interfaces and its own orientation of the contact, which takes the strain. The learned potential PET-MAD chose each cell's endings and arrangement. Our DFT code then relaxed all but the semiconductor's middle in r²SCAN (PAW, 480 eV). A barrier joins r²SCAN's Fermi level to the bulk's HSE06 band edges through the electrostatic potential in that middle, with spin–orbit coupling in the valence edge. It and the interface energy are means of the cell's two interfaces. The interface energy is against the bulk semiconductor and the strained contact, whose strain energy is the learned potential's, at the chemical potentials given, which are in the middle of any range that is left free, and against the pure element for any added atoms. That with no reservoir has each cell at the potentials that favour it least, of those that the two crystals allow. A relaxation has settled once its forces are under 0.12 eV/Å and the next step promises under 0.03 eV, or once they are under 0.35 eV/Å and two steps have gained under 0.03 eV.", "check_against_measurements": {"summary": "This method failed its comparison with measurements on such contacts. Against 47 published barriers of cleanly laid contacts on III–V crystals, nearly all pure metals and two on an antimony-covered face, it was 0.30 eV off (root mean square), and 0.19 eV too low on average. The difference between two contacts on one crystal was 0.22 eV off, which is worse than the 0.17 eV of predicting none, though the difference between two semiconductors under one metal did beat that. These compounds, the ordered alloys and interface energies are unchecked. So these values are this method's, and aren't known to be a real contact's.", "properties": {}}, "notes": ["every interface is clean and at 0 K; the search lets the outer 3 to 4 Å of each crystal mix, which for a reactive metal can take up most or all of the contact, as that may be only 11 Å thick", "the search is short and can miss the lowest arrangement, and the barriers have no image lowering or band bending", "the k-mesh is shifted to leave out the zone's centre, so states at a band's very edge aren't sampled; a negative barrier means that the Fermi level lies in the band, and its size is rough", "VASP supplied the band edges' small steps from the k-mesh to the true extrema, and the spin–orbit shift", "the comparison with measurements above has no II–VI crystal; in a separate one, electron barriers on ZnS, ZnTe and CdTe were nearly 0.4 eV too low"], "caution": "Some of these results are doubtful; see the notes after them.", "electron_barrier_eV": 1.61, "hole_barrier_eV": 0.8, "hse06_band_gap_eV": 2.41, "interface_energy_J_per_m2": 0.46, "interface_energy_with_no_reservoir_J_per_m2": 0.92, "values_are": "means over the cells", "cells_without_a_result": 0, "barrier_standard_error_eV": 0.1, "barrier_standard_error_is": "from the 0.14 eV by which such a contact's cells usually scatter", "chemical_potentials_against_the_elements_eV": {"Be": -0.47, "Te": -0.47, "Sc": -0.75, "Ni": -0.38}, "cells": [{"contact_face": "(111)", "contact_strains_percent": [-0.8, -4.6], "area_angstrom2": 96.1, "formula": "Be48Ni65Sc36Te55", "electron_barrier_eV": 1.58, "hole_barrier_eV": 0.83, "interface_energy_J_per_m2": 0.39, "rough_electron_barriers_at_the_semiconductors_upper_and_lower_faces_from_the_field_in_its_middle_eV": [1.64, 1.52], "k_mesh": [4, 2, 1], "largest_force_eV_per_angstrom": 0.053, "relaxation_settled": true, "thickest_mixed_layer_angstrom": 3.0, "contact_atoms": 101, "contact_atoms_over_3.6_angstrom_from_the_semiconductors": 64, "structure_from_the_learned_potential": {"lattice_angstrom": [[-8.005, 0.0, 0.0], [-4.002, -12.007, 0.0], [0.43, -0.098, 39.245]], "species": ["Ni", "Ni", "Ni", "Ni", "Ni", "Ni", "Ni", "Ni", "Ni", "Ni", "Ni", "Ni", "Ni", "Ni", "Ni", "Sc", "Sc", "Sc", "Sc", "Sc", "Be", "Ni", "Ni", "Ni", "Ni", "Ni", "Sc", "Sc", "Sc", "Sc", "Te", "Te", "Te", "Te", "Te", "Te", "Be", "Be", "Be", "Be", "Be", "Te", "Te", "Te", "Te", "Te", "Te", "Be", "Be", "Be", "Be", "Be", "Be", "Te", "Te", "Te", "Te", "Te", "Te", "Be", "Be", "Be", "Be", "Be", "Be", "Te", "Te", "Te", "Te", "Te", "Te", "Be", "Be", "Be", "Be", "Be", "Be", "Te", "Te", "Te", "Te", "Te", "Te", "Be", "Be", "Be", "Be", "Be", "Be", "Te", "Te", "Te", "Te", "Te", "Te", "Be", "Be", "Be", "Be", "Be", "Be", "Te", "Te", "Te", "Te", "Te", "Te", "Be", "Be", "Be", "Be", "Be", "Be", "Te", "Te", "Te", "Te", "Te", "Te", "Be", "Be", "Be", "Be", "Be", "Te", "Sc", "Te", "Te", "Te", "Te", "Te", "Sc", "Sc", "Te", "Ni", "Ni", "Ni", "Ni", "Ni", "Be", "Sc", "Sc", "Sc", "Sc", "Ni", "Ni", "Ni", "Ni", "Ni", "Ni", "Ni", "Ni", "Ni", "Ni", "Ni", "Ni", "Ni", "Ni", "Ni", "Sc", "Sc", "Sc", "Sc", "Sc", "Ni", "Ni", "Ni", "Ni", "Ni", "Sc", "Sc", "Sc", "Sc", "Sc", "Ni", "Ni", "Ni", "Ni", "Ni", "Ni", "Ni", "Ni", "Ni", "Ni", "Ni", "Ni", "Ni", "Ni", "Ni", "Sc", "Sc", "Sc", "Sc", "Sc", "Ni", "Ni", "Ni", "Ni", "Ni", "Sc", "Sc", "Sc", "Sc", "Sc"], "cartesian_positions_angstrom": [[-11.062, -9.968, -15.683], [-9.067, -6.398, -15.637], [-3.065, -5.179, -15.578], [-9.057, -8.757, -15.611], [-9.08, -3.948, -15.568], [-5.073, -3.978, -15.531], [-5.043, -8.762, -15.553], [-5.036, -11.18, -15.513], [-1.038, -1.538, -15.49], [-5.073, -6.386, -15.485], [-9.066, -11.2, -15.523], [-7.064, -2.762, -15.469], [-3.05, -0.38, -15.497], [-7.064, -7.577, -15.459], [-5.054, -1.568, -15.366], [-7.115, -10.01, -14.305], [-3.004, -2.847, -14.13], [-7.442, -5.311, -14.052], [-6.943, -0.258, -14.007], [-2.801, -7.294, -13.897], [-9.807, -9.803, -13.886], [-4.196, -9.875, -13.658], [-4.487, -5.133, -13.572], [-8.449, -2.727, -13.491], [-4.285, -0.266, -13.326], [-8.342, -8.006, -13.31], [-5.801, -3.003, -13.099], [-5.663, -7.692, -12.998], [-1.684, -0.203, -12.915], [-1.811, -4.159, -11.525], [-8.178, -10.094, -11.596], [-7.946, -6.292, -11.397], [-3.971, -6.014, -11.316], [-3.827, -1.848, -11.279], [-4.16, -10.015, -11.248], [-7.908, -1.878, -11.189], [-6.169, -9.97, -9.916], [-5.982, -6.085, -9.895], [-10.093, -9.972, -9.878], [-5.866, -1.995, -9.783], [-1.92, -1.868, -9.638], [-10.031, -7.967, -8.588], [-1.943, -3.998, -8.551], [-5.964, -4.043, -8.53], [-9.985, -11.982, -8.478], [-6.054, -8.024, -8.466], [-6.032, -11.878, -8.397], [-3.95, -8.045, -7.12], [-8.113, -8.012, -7.106], [-3.956, -4.028, -7.1], [-7.983, -3.994, -7.084], [-3.984, -11.974, -7.026], [-8.029, -11.988, -6.991], [-8.01, -6.002, -5.683], [-7.998, -1.998, -5.676], [-3.993, -6.024, -5.692], [-4.0, -2.025, -5.676], [-8.015, -9.984, -5.642], [-3.996, -9.995, -5.644], [-6.004, -10.006, -4.245], [-6.004, -6.004, -4.245], [-10.006, -10.006, -4.245], [-2.001, -6.004, -4.245], [-2.001, -2.001, -4.245], [-6.004, -2.001, -4.245], [-6.004, -8.005, -2.83], [-6.004, -4.002, -2.83], [-10.006, -8.005, -2.83], [-2.001, -4.002, -2.83], [-2.001, 0.0, -2.83], [-6.004, 0.0, -2.83], [-4.002, -12.007, -1.415], [-4.002, -8.005, -1.415], [-8.005, -12.007, -1.415], [-8.005, -8.005, -1.415], [-8.005, -4.002, -1.415], [-4.002, -4.002, -1.415], [-4.002, -10.006, 0.0], [-4.002, -6.004, 0.0], [-8.005, -10.006, 0.0], [-8.005, -6.004, 0.0], [-8.005, -2.001, 0.0], [-4.002, -2.001, 0.0], [-6.004, -2.001, 1.415], [-10.006, -10.006, 1.415], [-2.001, -2.001, 1.415], [-6.004, -10.006, 1.415], [-6.004, -6.004, 1.415], [-2.001, -6.004, 1.415], [-6.004, 0.0, 2.83], [-10.006, -8.005, 2.83], [-2.001, 0.0, 2.83], [-6.004, -8.005, 2.83], [-6.004, -4.002, 2.83], [-2.001, -4.002, 2.83], [-4.002, -4.002, 4.245], [-8.005, -12.007, 4.245], [-8.005, -4.002, 4.245], [-4.002, -12.007, 4.245], [-4.002, -8.005, 4.245], [-8.005, -8.005, 4.245], [-4.042, -2.014, 5.666], [-7.966, -9.998, 5.68], [-7.998, -2.027, 5.629], [-3.954, -10.005, 5.649], [-4.055, -5.989, 5.677], [-8.019, -5.99, 5.686], [-1.993, -2.008, 6.988], [-2.046, -5.992, 7.054], [-6.059, -2.104, 7.104], [-5.929, -9.982, 7.058], [-9.971, -10.006, 7.086], [-6.042, -5.926, 7.162], [-1.894, -0.04, 8.402], [-5.965, -0.078, 8.427], [-2.083, -3.961, 8.432], [-10.021, -7.966, 8.503], [-5.949, -7.981, 8.497], [-6.148, -3.976, 8.727], [-3.873, -0.198, 9.758], [-4.019, -3.899, 9.935], [-8.0, -8.148, 9.834], [-11.943, -11.914, 9.856], [-3.96, -7.885, 10.013], [-8.328, -10.251, 10.982], [-8.516, -3.965, 10.871], [-4.442, -9.951, 11.275], [-3.465, -5.749, 11.43], [-3.282, -1.918, 11.486], [-7.377, -6.471, 11.523], [-7.204, -1.596, 11.692], [-9.935, -11.412, 13.188], [-6.777, -9.999, 13.337], [-9.85, -8.518, 13.62], [-7.831, -3.199, 13.6], [-4.137, -5.152, 13.745], [-7.5, -7.408, 13.793], [-3.692, -0.596, 13.648], [-4.055, -10.07, 13.697], [-6.557, -5.243, 13.922], [-5.172, -2.817, 13.801], [-4.865, -7.464, 13.782], [-9.377, -5.358, 13.851], [-1.104, -0.779, 13.848], [-5.222, -0.527, 15.517], [-7.219, -1.697, 15.552], [-1.228, -2.882, 15.596], [-7.204, -11.311, 15.566], [-11.289, -11.335, 15.578], [-7.242, -4.072, 15.681], [-3.206, -4.047, 15.658], [-7.138, -8.788, 15.688], [-5.237, -10.094, 15.697], [-5.22, -5.218, 15.759], [-3.217, -6.416, 15.704], [-3.211, -1.679, 15.685], [-3.279, -8.848, 15.692], [-7.172, -6.415, 15.845], [-9.172, -7.549, 15.783], [-5.219, -7.673, 17.053], [-9.202, -5.237, 17.08], [-5.221, -2.848, 17.004], [-1.218, -0.457, 16.981], [-9.206, -10.076, 16.637], [-6.556, -0.464, 17.594], [-6.6, -10.096, 17.654], [-2.588, -7.653, 17.706], [-6.554, -5.176, 17.766], [-2.554, -2.847, 17.67], [-3.851, -10.068, 18.124], [-7.944, -7.71, 18.183], [-3.911, -5.244, 18.169], [-7.908, -2.826, 18.148], [-3.934, -0.412, 18.118], [-9.915, -11.26, 19.615], [-5.918, -8.857, 19.649], [-9.923, -6.451, 19.685], [-5.914, -4.035, 19.761], [-1.914, -1.646, 19.668], [-5.913, -1.648, 19.654], [-5.914, -11.266, 19.655], [-9.921, -8.862, 19.684], [-5.919, -6.447, 19.704], [-1.914, -4.048, 19.673], [-7.918, -0.453, 19.645], [-7.928, -10.065, 19.634], [-3.927, -7.657, 19.711], [-7.92, -5.241, 19.71], [-3.919, -2.843, 19.684], [-3.894, -10.072, 21.095], [-7.948, -7.642, 21.136], [-3.913, -5.255, 21.152], [-7.928, -2.854, 21.148], [-3.934, -0.453, 21.113], [-5.262, -2.791, 21.745], [-1.271, -0.455, 21.699], [-9.234, -10.097, 21.645], [-5.312, -7.66, 21.711], [-9.28, -5.238, 21.686], [-6.627, -0.466, 22.229], [-6.596, -10.063, 22.078], [-2.666, -7.672, 22.254], [-6.592, -5.244, 22.234], [-2.631, -2.831, 22.19]]}, "structure_relaxed_in_r2scan": {"lattice_angstrom": [[-8.005, 0.0, 0.0], [-4.002, -12.007, 0.0], [0.407, -0.095, 39.266]], "species": ["Ni", "Ni", "Ni", "Ni", "Ni", "Ni", "Ni", "Ni", "Ni", "Ni", "Ni", "Ni", "Ni", "Ni", "Ni", "Sc", "Sc", "Sc", "Sc", "Sc", "Be", "Ni", "Ni", "Ni", "Ni", "Ni", "Sc", "Sc", "Sc", "Sc", "Te", "Te", "Te", "Te", "Te", "Te", "Be", "Be", "Be", "Be", "Be", "Te", "Te", "Te", "Te", "Te", "Te", "Be", "Be", "Be", "Be", "Be", "Be", "Te", "Te", "Te", "Te", "Te", "Te", "Be", "Be", "Be", "Be", "Be", "Be", "Te", "Te", "Te", "Te", "Te", "Te", "Be", "Be", "Be", "Be", "Be", "Be", "Te", "Te", "Te", "Te", "Te", "Te", "Be", "Be", "Be", "Be", "Be", "Be", "Te", "Te", "Te", "Te", "Te", "Te", "Be", "Be", "Be", "Be", "Be", "Be", "Te", "Te", "Te", "Te", "Te", "Te", "Be", "Be", "Be", "Be", "Be", "Be", "Te", "Te", "Te", "Te", "Te", "Te", "Be", "Be", "Be", "Be", "Be", "Te", "Sc", "Te", "Te", "Te", "Te", "Te", "Sc", "Sc", "Te", "Ni", "Ni", "Ni", "Ni", "Ni", "Be", "Sc", "Sc", "Sc", "Sc", "Ni", "Ni", "Ni", "Ni", "Ni", "Ni", "Ni", "Ni", "Ni", "Ni", "Ni", "Ni", "Ni", "Ni", "Ni", "Sc", "Sc", "Sc", "Sc", "Sc", "Ni", "Ni", "Ni", "Ni", "Ni", "Sc", "Sc", "Sc", "Sc", "Sc", "Ni", "Ni", "Ni", "Ni", "Ni", "Ni", "Ni", "Ni", "Ni", "Ni", "Ni", "Ni", "Ni", "Ni", "Ni", "Sc", "Sc", "Sc", "Sc", "Sc", "Ni", "Ni", "Ni", "Ni", "Ni", "Sc", "Sc", "Sc", "Sc", "Sc"], "cartesian_positions_angstrom": [[-11.056, -9.957, -15.696], [-9.067, -6.403, -15.668], [-3.057, -5.165, -15.601], [-9.053, -8.748, -15.624], [-9.068, -3.94, -15.582], [-5.064, -3.974, -15.547], [-5.039, -8.753, -15.547], [-5.034, -11.17, -15.538], [-1.031, -1.524, -15.512], [-5.076, -6.376, -15.473], [-9.07, -11.205, -15.532], [-7.053, -2.758, -15.492], [-3.039, -0.373, -15.526], [-7.054, -7.577, -15.474], [-5.046, -1.565, -15.412], [-7.126, -10.017, -14.319], [-2.984, -2.824, -14.161], [-7.475, -5.314, -14.05], [-6.936, -0.254, -14.046], [-2.785, -7.246, -13.9], [-9.825, -9.785, -13.888], [-4.179, -9.887, -13.657], [-4.46, -5.107, -13.58], [-8.432, -2.708, -13.515], [-4.289, -0.288, -13.34], [-8.354, -8.009, -13.298], [-5.779, -2.999, -13.135], [-5.665, -7.696, -13.037], [-1.673, -0.218, -12.954], [-1.83, -4.124, -11.545], [-8.176, -10.079, -11.584], [-7.965, -6.286, -11.391], [-3.97, -6.016, -11.32], [-3.817, -1.848, -11.275], [-4.166, -10.003, -11.252], [-7.906, -1.877, -11.199], [-6.17, -9.976, -9.925], [-5.996, -6.088, -9.91], [-10.1, -9.976, -9.888], [-5.872, -1.996, -9.787], [-1.913, -1.895, -9.623], [-10.031, -7.983, -8.555], [-1.958, -4.01, -8.524], [-5.975, -4.048, -8.522], [-9.981, -11.986, -8.47], [-6.057, -8.026, -8.459], [-6.028, -11.896, -8.395], [-3.959, -8.05, -7.116], [-8.105, -8.018, -7.097], [-3.969, -4.027, -7.098], [-7.987, -3.995, -7.087], [-3.981, -11.977, -7.03], [-8.024, -11.993, -6.996], [-8.013, -6.002, -5.672], [-7.998, -1.999, -5.666], [-3.996, -6.024, -5.682], [-4.005, -2.024, -5.662], [-8.013, -9.99, -5.63], [-3.998, -9.998, -5.635], [-6.004, -10.006, -4.245], [-6.004, -6.004, -4.245], [-10.006, -10.006, -4.245], [-2.001, -6.004, -4.245], [-2.001, -2.001, -4.245], [-6.004, -2.001, -4.245], [-6.004, -8.005, -2.83], [-6.004, -4.002, -2.83], [-10.006, -8.005, -2.83], [-2.001, -4.002, -2.83], [-2.001, 0.0, -2.83], [-6.004, 0.0, -2.83], [-4.002, -12.007, -1.415], [-4.002, -8.005, -1.415], [-8.005, -12.007, -1.415], [-8.005, -8.005, -1.415], [-8.005, -4.002, -1.415], [-4.002, -4.002, -1.415], [-4.002, -10.006, 0.0], [-4.002, -6.004, 0.0], [-8.005, -10.006, 0.0], [-8.005, -6.004, 0.0], [-8.005, -2.001, 0.0], [-4.002, -2.001, 0.0], [-6.004, -2.001, 1.415], [-10.006, -10.006, 1.415], [-2.001, -2.001, 1.415], [-6.004, -10.006, 1.415], [-6.004, -6.004, 1.415], [-2.001, -6.004, 1.415], [-6.004, 0.0, 2.83], [-10.006, -8.005, 2.83], [-2.001, 0.0, 2.83], [-6.004, -8.005, 2.83], [-6.004, -4.002, 2.83], [-2.001, -4.002, 2.83], [-4.002, -4.002, 4.245], [-8.005, -12.007, 4.245], [-8.005, -4.002, 4.245], [-4.002, -12.007, 4.245], [-4.002, -8.005, 4.245], [-8.005, -8.005, 4.245], [-4.03, -2.015, 5.658], [-7.968, -10.0, 5.668], [-7.996, -2.025, 5.625], [-3.958, -10.007, 5.643], [-4.04, -5.992, 5.676], [-8.008, -5.992, 5.679], [-1.989, -2.015, 6.998], [-2.029, -5.995, 7.064], [-6.048, -2.094, 7.102], [-5.934, -9.998, 7.058], [-9.97, -10.013, 7.078], [-6.031, -5.948, 7.16], [-1.906, -0.045, 8.406], [-5.966, -0.072, 8.422], [-2.056, -3.966, 8.438], [-10.007, -7.983, 8.494], [-5.951, -8.005, 8.488], [-6.113, -3.985, 8.702], [-3.883, -0.206, 9.779], [-3.989, -3.925, 9.926], [-7.996, -8.184, 9.851], [-11.948, -11.913, 9.858], [-3.946, -7.902, 9.999], [-8.314, -10.273, 11.038], [-8.438, -4.007, 10.893], [-4.417, -9.95, 11.273], [-3.417, -5.776, 11.407], [-3.313, -1.95, 11.468], [-7.329, -6.513, 11.512], [-7.245, -1.57, 11.683], [-9.952, -11.437, 13.221], [-6.718, -10.014, 13.38], [-9.864, -8.513, 13.63], [-7.826, -3.211, 13.584], [-4.135, -5.146, 13.7], [-7.555, -7.381, 13.79], [-3.672, -0.573, 13.611], [-4.058, -10.032, 13.691], [-6.606, -5.206, 13.919], [-5.177, -2.826, 13.826], [-4.943, -7.423, 13.847], [-9.404, -5.334, 13.876], [-1.076, -0.771, 13.898], [-5.213, -0.524, 15.509], [-7.202, -1.695, 15.536], [-1.232, -2.863, 15.588], [-7.192, -11.315, 15.57], [-11.294, -11.324, 15.564], [-7.26, -4.056, 15.685], [-3.216, -4.032, 15.628], [-7.134, -8.769, 15.678], [-5.237, -10.09, 15.701], [-5.222, -5.201, 15.724], [-3.223, -6.401, 15.699], [-3.216, -1.665, 15.66], [-3.296, -8.835, 15.692], [-7.18, -6.396, 15.839], [-9.169, -7.534, 15.784], [-5.233, -7.667, 17.075], [-9.206, -5.227, 17.095], [-5.235, -2.839, 17.02], [-1.207, -0.454, 17.017], [-9.213, -10.062, 16.621], [-6.551, -0.45, 17.582], [-6.601, -10.098, 17.647], [-2.585, -7.653, 17.694], [-6.548, -5.18, 17.755], [-2.56, -2.838, 17.636], [-3.84, -10.054, 18.141], [-7.95, -7.711, 18.197], [-3.922, -5.241, 18.183], [-7.901, -2.83, 18.177], [-3.936, -0.391, 18.13], [-9.921, -11.262, 19.628], [-5.92, -8.854, 19.651], [-9.935, -6.448, 19.688], [-5.926, -4.039, 19.765], [-1.933, -1.638, 19.654], [-5.923, -1.65, 19.648], [-5.913, -11.257, 19.653], [-9.93, -8.862, 19.687], [-5.932, -6.448, 19.698], [-1.923, -4.039, 19.66], [-7.925, -0.455, 19.637], [-7.933, -10.06, 19.636], [-3.93, -7.65, 19.709], [-7.931, -5.242, 19.699], [-3.926, -2.839, 19.666], [-3.911, -10.064, 21.115], [-7.96, -7.637, 21.154], [-3.927, -5.26, 21.172], [-7.938, -2.852, 21.165], [-3.946, -0.443, 21.129], [-5.27, -2.791, 21.733], [-1.282, -0.459, 21.689], [-9.248, -10.091, 21.654], [-5.314, -7.65, 21.717], [-9.288, -5.224, 21.687], [-6.638, -0.46, 22.217], [-6.601, -10.055, 22.084], [-2.682, -7.671, 22.267], [-6.597, -5.233, 22.251], [-2.64, -2.83, 22.169]]}}, {"contact_face": "(110)", "contact_strains_percent": [1.2, -4.6], "area_angstrom2": 96.1, "formula": "Be47Ni57Sc31Te54", "electron_barrier_eV": 1.63, "hole_barrier_eV": 0.78, "interface_energy_J_per_m2": 0.53, "rough_electron_barriers_at_the_semiconductors_upper_and_lower_faces_from_the_field_in_its_middle_eV": [1.45, 1.82], "k_mesh": [4, 2, 1], "largest_force_eV_per_angstrom": 0.047, "relaxation_settled": true, "thickest_mixed_layer_angstrom": 1.0, "contact_atoms": 88, "contact_atoms_over_3.6_angstrom_from_the_semiconductors": 56, "structure_from_the_learned_potential": {"lattice_angstrom": [[8.005, 0.0, 0.0], [0.0, 12.007, 0.0], [3.287, -1.299, 37.163]], "species": ["Ni", "Ni", "Ni", "Ni", "Ni", "Ni", "Ni", "Ni", "Ni", "Ni", "Ni", "Ni", "Sc", "Sc", "Sc", "Sc", "Sc", "Sc", "Ni", "Ni", "Be", "Ni", "Ni", "Sc", "Te", "Te", "Te", "Te", "Te", "Te", "Be", "Be", "Be", "Be", "Be", "Te", "Te", "Te", "Te", "Te", "Te", "Be", "Be", "Be", "Be", "Be", "Be", "Te", "Te", "Te", "Te", "Te", "Te", "Be", "Be", "Be", "Be", "Be", "Be", "Te", "Te", "Te", "Te", "Te", "Te", "Be", "Be", "Be", "Be", "Be", "Be", "Te", "Te", "Te", "Te", "Te", "Te", "Be", "Be", "Be", "Be", "Be", "Be", "Te", "Te", "Te", "Te", "Te", "Te", "Be", "Be", "Be", "Be", "Be", "Be", "Te", "Te", "Te", "Te", "Te", "Te", "Be", "Be", "Be", "Be", "Be", "Be", "Te", "Te", "Te", "Te", "Te", "Te", "Be", "Be", "Be", "Be", "Be", "Te", "Te", "Te", "Te", "Te", "Te", "Sc", "Sc", "Ni", "Ni", "Sc", "Sc", "Sc", "Ni", "Ni", "Sc", "Ni", "Ni", "Ni", "Ni", "Ni", "Ni", "Ni", "Sc", "Sc", "Ni", "Sc", "Ni", "Sc", "Ni", "Ni", "Sc", "Ni", "Sc", "Ni", "Ni", "Ni", "Ni", "Ni", "Ni", "Ni", "Sc", "Sc", "Sc", "Sc", "Sc", "Sc", "Ni", "Ni", "Ni", "Ni", "Ni", "Ni", "Ni", "Ni", "Ni", "Ni", "Ni", "Ni", "Sc", "Sc", "Sc", "Sc", "Sc", "Sc", "Ni", "Ni", "Ni", "Ni", "Ni", "Ni"], "cartesian_positions_angstrom": [[4.188, 7.936, -15.294], [0.078, 7.869, -15.264], [6.978, 3.956, -15.261], [1.48, 11.934, -15.266], [2.784, 3.827, -15.074], [5.308, 11.843, -15.113], [4.963, 3.92, -14.247], [7.382, 11.866, -14.227], [6.183, 1.921, -14.226], [2.127, 7.908, -14.207], [0.767, 9.91, -14.113], [3.515, 5.932, -14.066], [0.77, 2.352, -14.085], [3.535, 1.408, -14.034], [0.919, 5.453, -13.963], [6.171, 9.392, -13.903], [3.294, 10.362, -13.976], [6.078, 6.34, -13.771], [4.144, 8.003, -12.902], [0.073, 7.892, -12.873], [3.385, 4.045, -12.837], [7.101, 3.864, -12.838], [1.226, 0.049, -12.844], [6.106, 0.275, -11.881], [0.144, 10.0, -11.409], [3.818, 6.018, -11.341], [3.98, 2.181, -11.329], [0.202, 2.013, -11.315], [7.798, 5.927, -11.291], [4.186, 9.94, -11.268], [1.875, 5.988, -9.861], [2.084, 10.015, -9.86], [5.836, 5.891, -9.795], [2.086, 2.046, -9.787], [6.136, 9.946, -9.758], [6.052, 0.017, -8.607], [5.972, 3.905, -8.52], [1.976, 8.003, -8.489], [6.001, 7.93, -8.47], [2.054, 12.006, -8.484], [1.977, 4.039, -8.426], [7.992, 12.012, -7.115], [4.087, 12.0, -7.112], [7.909, 4.023, -7.08], [4.057, 4.022, -7.073], [3.995, 7.996, -7.052], [7.99, 7.993, -7.034], [4.01, 1.991, -5.673], [4.001, 6.008, -5.644], [4.01, 10.009, -5.674], [-0.004, 1.997, -5.674], [0.001, 6.003, -5.639], [-0.003, 10.017, -5.672], [6.004, 10.006, -4.245], [6.004, 2.001, -4.245], [6.004, 6.004, -4.245], [2.001, 10.006, -4.245], [2.001, 2.001, -4.245], [2.001, 6.004, -4.245], [6.004, 12.007, -2.83], [6.004, 4.002, -2.83], [6.004, 8.005, -2.83], [2.001, 12.007, -2.83], [2.001, 4.002, -2.83], [2.001, 8.005, -2.83], [0.0, 8.005, -1.415], [0.0, 0.0, -1.415], [0.0, 4.002, -1.415], [4.002, 8.005, -1.415], [4.002, 0.0, -1.415], [4.002, 4.002, -1.415], [0.0, 10.006, 0.0], [0.0, 2.001, 0.0], [0.0, 6.004, 0.0], [4.002, 10.006, 0.0], [4.002, 2.001, 0.0], [4.002, 6.004, 0.0], [2.001, 6.004, 1.415], [2.001, 10.006, 1.415], [2.001, 2.001, 1.415], [6.004, 6.004, 1.415], [6.004, 10.006, 1.415], [6.004, 2.001, 1.415], [2.001, 8.005, 2.83], [2.001, 12.007, 2.83], [2.001, 4.002, 2.83], [6.004, 8.005, 2.83], [6.004, 12.007, 2.83], [6.004, 4.002, 2.83], [4.002, 4.002, 4.245], [4.002, 8.005, 4.245], [4.002, 0.0, 4.245], [8.005, 4.002, 4.245], [8.005, 8.005, 4.245], [8.005, 0.0, 4.245], [3.982, 6.01, 5.672], [4.007, 9.985, 5.644], [4.001, 2.011, 5.678], [-0.007, 6.009, 5.675], [0.009, 9.992, 5.656], [8.009, 2.007, 5.679], [6.001, 9.966, 7.03], [2.017, 9.97, 7.04], [5.98, 5.956, 7.078], [2.003, 2.058, 7.096], [1.988, 5.963, 7.098], [5.999, 2.095, 7.098], [6.081, 11.956, 8.41], [2.1, 11.975, 8.426], [2.027, 7.993, 8.52], [6.029, 8.006, 8.521], [6.05, 4.06, 8.54], [1.86, 4.021, 8.591], [3.982, 4.054, 9.656], [0.124, 11.902, 9.78], [4.111, 11.972, 9.802], [4.029, 8.066, 9.913], [0.037, 8.087, 9.908], [7.542, 1.842, 11.045], [3.839, 2.016, 11.2], [4.466, 10.061, 11.401], [3.652, 6.03, 11.408], [0.57, 10.054, 11.428], [7.536, 6.319, 11.677], [1.275, 3.997, 11.704], [1.687, 0.649, 12.662], [2.647, 10.303, 13.152], [5.407, 6.448, 13.218], [5.8, 0.697, 13.233], [1.663, 7.569, 13.252], [6.685, 9.17, 13.332], [0.071, 2.456, 13.419], [6.83, 4.507, 13.424], [4.155, 3.874, 13.479], [4.164, 8.479, 13.521], [7.403, 6.693, 14.454], [2.132, 2.576, 14.537], [4.636, 10.626, 14.491], [0.83, 10.711, 14.536], [3.587, 6.526, 14.673], [6.17, 2.688, 14.743], [0.374, 4.216, 15.44], [2.894, 0.19, 15.573], [6.724, 10.604, 15.604], [0.072, 1.06, 15.669], [0.103, 8.633, 15.666], [2.684, 9.148, 15.705], [1.485, 6.656, 15.729], [4.134, 2.602, 15.825], [5.455, 8.084, 15.788], [2.864, 4.602, 15.836], [5.549, 5.095, 15.819], [5.459, 0.606, 15.823], [6.12, 2.566, 17.116], [0.702, 10.626, 16.968], [3.417, 6.6, 17.047], [2.107, 2.575, 16.99], [4.761, 10.606, 16.961], [7.473, 6.609, 16.928], [1.398, 5.085, 18.187], [4.076, 1.104, 18.208], [6.754, 9.146, 18.192], [4.138, 4.085, 18.234], [6.8, 0.103, 18.215], [1.455, 8.088, 18.199], [6.803, 4.608, 18.222], [1.431, 0.594, 18.201], [4.101, 8.618, 18.214], [0.14, 2.623, 18.233], [2.735, 10.594, 18.169], [5.458, 6.619, 18.196], [2.145, 2.591, 19.453], [4.734, 10.632, 19.418], [7.456, 6.632, 19.397], [6.198, 2.639, 19.543], [0.76, 10.612, 19.467], [3.458, 6.619, 19.454], [5.46, 5.124, 20.682], [0.09, 1.132, 20.644], [2.702, 9.08, 20.683], [0.177, 4.132, 20.731], [2.769, 0.058, 20.618], [5.428, 8.092, 20.649], [2.798, 4.619, 20.653], [5.447, 0.614, 20.668], [0.081, 8.613, 20.68], [4.177, 2.646, 20.656], [6.736, 10.602, 20.638], [1.434, 6.61, 20.641]]}, "structure_relaxed_in_r2scan": {"lattice_angstrom": [[8.005, 0.0, 0.0], [0.0, 12.007, 0.0], [3.298, -1.29, 37.172]], "species": ["Ni", "Ni", "Ni", "Ni", "Ni", "Ni", "Ni", "Ni", "Ni", "Ni", "Ni", "Ni", "Sc", "Sc", "Sc", "Sc", "Sc", "Sc", "Ni", "Ni", "Be", "Ni", "Ni", "Sc", "Te", "Te", "Te", "Te", "Te", "Te", "Be", "Be", "Be", "Be", "Be", "Te", "Te", "Te", "Te", "Te", "Te", "Be", "Be", "Be", "Be", "Be", "Be", "Te", "Te", "Te", "Te", "Te", "Te", "Be", "Be", "Be", "Be", "Be", "Be", "Te", "Te", "Te", "Te", "Te", "Te", "Be", "Be", "Be", "Be", "Be", "Be", "Te", "Te", "Te", "Te", "Te", "Te", "Be", "Be", "Be", "Be", "Be", "Be", "Te", "Te", "Te", "Te", "Te", "Te", "Be", "Be", "Be", "Be", "Be", "Be", "Te", "Te", "Te", "Te", "Te", "Te", "Be", "Be", "Be", "Be", "Be", "Be", "Te", "Te", "Te", "Te", "Te", "Te", "Be", "Be", "Be", "Be", "Be", "Te", "Te", "Te", "Te", "Te", "Te", "Sc", "Sc", "Ni", "Ni", "Sc", "Sc", "Sc", "Ni", "Ni", "Sc", "Ni", "Ni", "Ni", "Ni", "Ni", "Ni", "Ni", "Sc", "Sc", "Ni", "Sc", "Ni", "Sc", "Ni", "Ni", "Sc", "Ni", "Sc", "Ni", "Ni", "Ni", "Ni", "Ni", "Ni", "Ni", "Sc", "Sc", "Sc", "Sc", "Sc", "Sc", "Ni", "Ni", "Ni", "Ni", "Ni", "Ni", "Ni", "Ni", "Ni", "Ni", "Ni", "Ni", "Sc", "Sc", "Sc", "Sc", "Sc", "Sc", "Ni", "Ni", "Ni", "Ni", "Ni", "Ni"], "cartesian_positions_angstrom": [[4.176, 7.921, -15.289], [0.084, 7.879, -15.274], [6.943, 3.934, -15.269], [1.47, 11.933, -15.261], [2.792, 3.844, -15.091], [5.336, 11.857, -15.16], [4.962, 3.909, -14.207], [7.377, 11.846, -14.214], [6.174, 1.915, -14.215], [2.125, 7.901, -14.216], [0.768, 9.906, -14.133], [3.516, 5.928, -14.068], [0.763, 2.342, -14.109], [3.533, 1.406, -14.039], [0.894, 5.457, -13.999], [6.163, 9.373, -13.954], [3.308, 10.345, -14.016], [6.074, 6.321, -13.754], [4.148, 8.005, -12.885], [0.053, 7.895, -12.878], [3.324, 4.04, -12.856], [7.128, 3.858, -12.818], [1.203, 0.017, -12.807], [6.098, 0.261, -11.892], [0.118, 9.988, -11.393], [3.818, 6.011, -11.325], [4.032, 2.204, -11.324], [0.228, 1.993, -11.324], [7.807, 5.924, -11.284], [4.161, 9.958, -11.278], [1.879, 5.996, -9.851], [2.072, 10.023, -9.858], [5.838, 5.895, -9.796], [2.108, 2.051, -9.809], [6.136, 9.951, -9.768], [6.051, 0.024, -8.601], [5.98, 3.919, -8.496], [1.973, 8.013, -8.483], [5.993, 7.943, -8.472], [2.056, 12.017, -8.487], [1.986, 4.033, -8.425], [7.998, 12.012, -7.119], [4.084, 11.998, -7.112], [7.924, 4.023, -7.074], [4.054, 4.025, -7.065], [3.994, 8.0, -7.05], [7.987, 7.996, -7.037], [4.011, 1.994, -5.668], [4.0, 6.01, -5.639], [4.009, 10.013, -5.668], [-0.004, 1.998, -5.67], [0.002, 6.005, -5.637], [-0.004, 10.019, -5.669], [6.004, 10.006, -4.245], [6.004, 2.001, -4.245], [6.004, 6.004, -4.245], [2.001, 10.006, -4.245], [2.001, 2.001, -4.245], [2.001, 6.004, -4.245], [6.004, 12.007, -2.83], [6.004, 4.002, -2.83], [6.004, 8.005, -2.83], [2.001, 12.007, -2.83], [2.001, 4.002, -2.83], [2.001, 8.005, -2.83], [0.0, 8.005, -1.415], [0.0, 0.0, -1.415], [0.0, 4.002, -1.415], [4.002, 8.005, -1.415], [4.002, 0.0, -1.415], [4.002, 4.002, -1.415], [0.0, 10.006, 0.0], [0.0, 2.001, 0.0], [0.0, 6.004, 0.0], [4.002, 10.006, 0.0], [4.002, 2.001, 0.0], [4.002, 6.004, 0.0], [2.001, 6.004, 1.415], [2.001, 10.006, 1.415], [2.001, 2.001, 1.415], [6.004, 6.004, 1.415], [6.004, 10.006, 1.415], [6.004, 2.001, 1.415], [2.001, 8.005, 2.83], [2.001, 12.007, 2.83], [2.001, 4.002, 2.83], [6.004, 8.005, 2.83], [6.004, 12.007, 2.83], [6.004, 4.002, 2.83], [4.002, 4.002, 4.245], [4.002, 8.005, 4.245], [4.002, 0.0, 4.245], [8.005, 4.002, 4.245], [8.005, 8.005, 4.245], [8.005, 0.0, 4.245], [3.987, 6.009, 5.666], [4.007, 9.984, 5.638], [4.005, 2.009, 5.67], [-0.005, 6.006, 5.67], [0.009, 9.991, 5.648], [8.01, 2.01, 5.673], [6.001, 9.958, 7.03], [2.016, 9.97, 7.037], [5.984, 5.95, 7.074], [2.01, 2.048, 7.095], [1.994, 5.965, 7.1], [6.002, 2.086, 7.094], [6.081, 11.947, 8.4], [2.1, 11.968, 8.425], [2.021, 7.994, 8.513], [6.032, 7.993, 8.512], [6.038, 4.051, 8.532], [1.871, 4.016, 8.58], [3.981, 4.045, 9.685], [0.123, 11.892, 9.785], [4.117, 11.966, 9.807], [4.034, 8.06, 9.904], [0.036, 8.08, 9.93], [7.533, 1.813, 11.045], [3.851, 2.008, 11.203], [4.491, 10.045, 11.391], [3.621, 6.04, 11.438], [0.586, 10.052, 11.443], [7.529, 6.317, 11.698], [1.243, 3.986, 11.678], [1.696, 0.673, 12.685], [2.669, 10.326, 13.141], [5.402, 6.456, 13.227], [5.797, 0.712, 13.282], [1.645, 7.597, 13.276], [6.681, 9.198, 13.365], [0.044, 2.451, 13.405], [6.804, 4.517, 13.444], [4.107, 3.87, 13.518], [4.157, 8.484, 13.515], [7.381, 6.716, 14.446], [2.112, 2.552, 14.534], [4.603, 10.623, 14.497], [0.858, 10.706, 14.524], [3.613, 6.537, 14.666], [6.177, 2.682, 14.732], [0.398, 4.238, 15.392], [2.897, 0.186, 15.614], [6.724, 10.621, 15.588], [0.07, 1.06, 15.676], [0.106, 8.642, 15.674], [2.684, 9.151, 15.717], [1.487, 6.659, 15.71], [4.129, 2.596, 15.813], [5.458, 8.087, 15.814], [2.869, 4.613, 15.836], [5.566, 5.088, 15.839], [5.465, 0.608, 15.84], [6.102, 2.59, 17.106], [0.686, 10.632, 16.964], [3.41, 6.609, 17.032], [2.107, 2.578, 16.984], [4.783, 10.6, 16.967], [7.489, 6.616, 16.925], [1.383, 5.072, 18.179], [4.074, 1.104, 18.226], [6.757, 9.155, 18.208], [4.121, 4.101, 18.247], [6.798, 0.124, 18.227], [1.446, 8.079, 18.192], [6.794, 4.609, 18.23], [1.433, 0.598, 18.198], [4.094, 8.617, 18.216], [0.132, 2.62, 18.224], [2.735, 10.594, 18.159], [5.459, 6.623, 18.19], [2.132, 2.596, 19.46], [4.722, 10.634, 19.428], [7.453, 6.638, 19.407], [6.194, 2.64, 19.542], [0.762, 10.605, 19.454], [3.457, 6.608, 19.444], [5.481, 5.123, 20.682], [0.094, 1.136, 20.661], [2.704, 9.074, 20.674], [0.187, 4.149, 20.747], [2.76, 0.057, 20.626], [5.416, 8.104, 20.642], [2.804, 4.622, 20.666], [5.451, 0.617, 20.681], [0.083, 8.607, 20.683], [4.168, 2.643, 20.668], [6.737, 10.603, 20.645], [1.438, 6.611, 20.641]]}}], "notes_on_the_results": {"notes": ["in cells 1 and 2 the two interfaces together are rich in the semiconductor's anions, as the search could choose among a face's endings and add atoms; a real contact with fewer to draw on could have another barrier", "in 1 of its 2 cells the two crystals have mixed, so the interface isn't abrupt: the barrier there is that of the mixed layer found, and not of the contact's own crystal and face, and the interface energy includes the heat of that reaction, as far as this thin cell and short search let it go", "the search could add or remove atoms at the chemical potentials given, as if from a reservoir, and the interface energy includes what that gained; had the two crystals been their only source, with pure elements left over, the same cells would give 0.92 J/m², or less if those elements reacted in turn"]}, "run_times": ["structure search with the learned potential PET-MAD, 2 runs (189 to 204 atoms): 951 to 1,344 s each on 16 vCPUs (AMD EPYC).", "r²SCAN relaxation in our DFT code, 2 runs (189 to 204 atoms): 276 to 325 s each on 16 vCPUs (AMD EPYC).", "r²SCAN single point in our DFT code (204 atoms): 551 s on 60 vCPUs (AMD EPYC).", "r²SCAN single point in our DFT code (189 atoms): 151 s on 60 vCPUs (AMD EPYC)."]}